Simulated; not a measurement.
{"formula": "InTa4Te8", "space_group": "F-43m", "property": "magnetic moments under pressure", "method": {"name": "r²SCAN+rVV10, from cells of slightly less and more volume with the shape and atoms relaxed, at 0 K", "program": "dft", "known_error": "In our tests of r²SCAN on three strongly magnetic metals, the net moment's fall with pressure was within 12% of the measured one in two of them, but three times too small in YFe₂, and in 29 crystals whose d ln m/d ln V was 1 or more, another meta-GGA found no magnetic order in half, and typically differed by a factor of two in the rest."}, "notes": ["The values leave out spin–orbit coupling."], "caution": "Some of these results are doubtful; see the notes after them.", "structure": {"cell": {"a": 11.263}, "sites": [["In", "4a", 0, 0, 0], ["Ta", "16e", 0.4013, 0.4013, 0.4013], ["Te", "16e", 0.1407, 0.1407, 0.1407], ["Te", "16e", 0.6367, 0.6367, 0.6367]], "relaxed_in": "r²SCAN+rVV10", "starting_structure": "a guess, made by putting other elements into a structure that a learned potential had relaxed, and scaling its cell"}, "values": {"log_moment_slope_with_log_volume": 4.85, "hydrostatic_bulk_modulus_GPa": 65.9}, "ground_state": {"method": "r²SCAN+rVV10", "program": "dft", "energy_above_hull_meV_per_atom": 22, "magnetic_order": "ferromagnetic", "kind_of_order_is_decided_in_this_method": false}, "notes_on_the_results": {"notes": ["With 2% less and more volume (steps of 0.02 in ln V), and the shape and atoms relaxed, in the same magnetic order, the pressure changes by +1.39 and −1.24 GPa, which is a bulk modulus of 65.9 GPa.", "The integral of the spin density's size, which is 0.07 μB per atom, changes by −10.85% when squeezed and by +8.56% when stretched, so d ln m/d ln V is 4.85. The net moment changes by −0.085 and +0.064 μB per formula unit.", "A small strain leads to a lower energy, so the structure may be unstable, and these results are for it with its symmetry kept.", "The remaining notes are on the crystal's structure and ground state.", "The magnetic order is undecided, since the lowest states are too close to rank with confidence. DFT often gives a metal weak moments that the real one lacks, so this one's may not be real.", "The moments vanish in a run with spin–orbit coupling, so the magnetic order that is given may exist only without it."]}, "run_times": {"this_property": ["r²SCAN+rVV10 relaxation in a fixed cell, 3 runs (13 atoms, 7×7×7 k-mesh, spin-polarised): from 27 s (4 steps) to 53 s (5 steps) on 16 vCPUs, summing to 1.8 min."]}}